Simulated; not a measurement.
{"formula": "ZnCr3O(PO4)3", "space_group": "P2_1/m", "property": "magnetic ground state among collinear orders", "method": {"name": "r²SCAN+U (U = 1 eV on Cr)", "program": "dft", "known_error": "On oxides and halides with a U in our tests, it told rightly whether a magnet has a net moment or is an antiferromagnet in 158 of 184, missed measured ordered moments by 0.3 μB on average, and gave an order to 10 of 11 that really have none. Its competing phases and elements may have used any of our builds. Put on one zero, their energies agreed within 0.13 meV per atom in nine of ten, but about one magnetic run in fifty ended in another state."}, "notes": ["The moments are spins alone, and a site's is that within a sphere whose radius is about 0.4 of its atom's shortest bond.", "A label such as Cr1 counts that element's sites, in the structure's order.", "In our tests on oxides, the gap in r²SCAN with a U missed measured ones by 0.5 eV on average, and was about as often too wide as too narrow."], "caution": "Some of these results are doubtful; see the notes after them.", "values": {"magnetic_order": "ferrimagnetic", "kind_of_order_is_decided_in_this_method": false, "net_moment_μB_per_formula_unit": 3.0, "magnetisation_T": 0.15, "site_moments_μB": {"Cr1": 2.44, "Cr2": [2.35, -2.35], "Cr3": [2.36, -2.36], "O2": [0.04, 0.0]}, "list_of_orders": [{"order": "spins opposed in none of the Cr1–Cr1 pairs at 3.11 Å, all of the Cr1–Cr2 pairs at 3.44 Å and all of the Cr2–Cr3 pairs at 5.01 Å", "energy_meV_per_magnetic_atom": -1.3}, {"order": "the ground state's order (spins opposed in none of the Cr1–Cr1 pairs at 3.11 Å and half of the Cr1–Cr2 pairs at 3.44 Å)", "energy_meV_per_magnetic_atom": -1.2}, {"order": "spins opposed in none of the Cr1–Cr1 pairs at 3.11 Å, all of the Cr1–Cr2 pairs at 3.44 Å and none of the Cr2–Cr3 pairs at 5.01 Å", "energy_meV_per_magnetic_atom": -0.9}, {"order": "parallel spins", "energy_meV_per_magnetic_atom": 0}, {"order": "spins opposed in all of the Cr1–Cr1 pairs at 3.11 Å and half of the Cr1–Cr2 pairs at 3.44 Å", "energy_meV_per_magnetic_atom": 0.8}]}, "structure": {"cell": {"a": 7.28, "b": 6.216, "c": 10.377, "beta": 100.33}, "sites": [["Zn", "2e", 0.3761, 0.25, 0.8545], ["Cr", "2a", 0, 0, 0], ["Cr", "2e", 0.364, 0.25, 0.2023], ["Cr", "2e", 0.7665, 0.25, 0.4466], ["P", "2e", 0.2137, 0.25, 0.4832], ["P", "2e", 0.6937, 0.25, 0.1238], ["P", "2e", 0.7258, 0.25, 0.7686], ["O", "2e", 0.0108, 0.25, 0.4096], ["O", "2e", 0.1231, 0.25, 0.0954], ["O", "2e", 0.343, 0.25, 0.3815], ["O", "2e", 0.4941, 0.25, 0.0408], ["O", "2e", 0.6478, 0.25, 0.2615], ["O", "2e", 0.786, 0.25, 0.6384], ["O", "2e", 0.9027, 0.25, 0.8805], ["O", "4f", 0.2083, 0.5366, 0.8982], ["O", "4f", 0.2594, 0.0558, 0.5738], ["O", "4f", 0.3999, 0.5623, 0.2032]], "relaxed_in": "r²SCAN+U (U = 1 eV on Cr)", "starting_structure": "a calculated one from the Alexandria database"}, "ground_state": {"method": "r²SCAN+U", "program": "dft", "energy_above_hull_meV_per_atom": 73}, "notes_on_the_results": {"notes": ["By their coarse meshes of k-points, the list's energies can be several meV off.", "The magnetic order is undecided, since the lowest states are too close to rank with confidence. One of them has opposed spins and no net moment, and the values are for another. Spins are parallel out to 3.11 Å, and opposed in half of the Cr1–Cr2 pairs at 3.44 Å and in none of the Cr2–Cr3 pairs at 3.51 Å.", "No state is clearly lower than this one, of those found from 37 collinear starts. The list's distances and energies, per Cr, are from rougher runs with fewer k-points, on the structure relaxed from parallel spins. With the full k-points, and relaxed only where that promised a gain, this state lies 1.2 meV per Cr below parallel spins. Relaxing this order promised next to no gain, so its structure is the one to which the parallel start relaxed. The gap depends on the order: in r²SCAN+U and on the same k-points, another state, with opposed spins and no net moment, has a gap that is 0.32 eV wider. In the rougher runs, an opposed order at −0.6 meV per Cr has a gap in r²SCAN+U that is 0.60 eV wider than parallel spins'. The list leaves out further states, from −0.5 up."]}}